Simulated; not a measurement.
{"formula": "Rb2SnF6", "space_group": "P-3m1", "property": "electric field gradients and quadrupole couplings", "method": {"name": "r²SCAN", "program": "dft", "known_error": "In our tests on 74 crystals, 83 quadrupole couplings of various elements lay typically 10% from the measured ones, and within 25% four times in five, though small ones can be far off."}, "notes": ["The gradients are for atoms at rest. Vzz is the tensor's principal value of largest size. A coupling is the size of eQVzz/h, for the isotope's tabulated quadrupole moment Q (Stone, IAEA, INDC(NDS)-0833, 2021).", "Spin–orbit coupling is left out, which can move the gradients at and beside Sn. In our tests it moved some heavy elements' by next to nothing, and Bi's in Bi₂Se₃ by over half.", "The remaining notes are on the crystal's structure and ground state.", "The gap of a halide in r²SCAN is typically 25 to 35% too narrow, by our tests."], "caution": "The crystal's structure or ground state is in some doubt; see the notes after the results.", "structure": {"cell": {"a": 6.044, "c": 4.785}, "sites": [["Rb", "2d", "1/3", "2/3", 0.3001], ["Sn", "1a", 0, 0, 0], ["F", "6i", 0.1578, 0.8422, 0.7732]], "relaxed_in": "r²SCAN", "starting_structure": "a calculated one from the Materials Project"}, "values": {"sites": {"Rb": {"Vzz_1e21_V_per_m2": -0.7, "asymmetry": 0.0, "Vzz_axis": "along c", "isotope": "87Rb", "quadrupole_coupling_size_MHz": 2.27, "highest_NQR_line_MHz": 1.14}, "Sn": {"Vzz_1e21_V_per_m2": 3.33, "asymmetry": 0.0}, "F": {"Vzz_1e21_V_per_m2": 10.8, "asymmetry": 0.09}}}, "ground_state": {"method": "r²SCAN", "program": "dft", "energy_above_hull_meV_per_atom": 0, "magnetic_order": "none"}, "notes_on_the_results": {"notes": ["The remaining notes are on the crystal's structure and ground state.", "Learned potentials relaxed some other structures of this formula and put them higher, and DFT didn't calculate them, so one may still be lower."]}, "run_times": {"this_property": ["r²SCAN single point with electric field gradients (9 atoms, 252 k-points): 4 s on 4 vCPUs (AMD EPYC)."]}}